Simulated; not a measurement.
{"formula": "Ba3ZnPtO6", "space_group": "R-3c", "property": "spin–orbit splittings at the band edges", "method": {"name": "r²SCAN with spin–orbit coupling", "program": "dft", "known_error": "In our tests on 11 semiconductors with no atom heavier than tellurium, r²SCAN's split-off energies were typically 5% under the measured ones (in Carrier and Wei, arXiv:cond-mat/0403409), while its gaps are usually too narrow, and its spin splittings have had only one test against measurement (Sakano et al., arXiv:1205.3005)."}, "notes": ["The bands, and so the gap, were made self-consistent with spin–orbit coupling, with no atom moved.", "The crystal has an inversion, which with time reversal keeps every level twofold, so no band's spins are split.", "Coordinates of k are in the reciprocal axes of the conventional cell.", "The remaining notes are on the crystal's structure and ground state.", "In our tests on compounds of Rh, Ir, Pd, Pt or Au with oxygen or a halogen, the gap in r²SCAN was typically 30 to 50% narrower than HSE06's, which may itself be too wide.", "With spin–orbit coupling a gap in r²SCAN is usually too narrow, so it needn't be nearer the real one than the gap without."], "structure": {"cell": {"a": 10.118, "c": 11.49}, "sites": [["Ba", "18e", 0.3621, 0, 0.25], ["Zn", "6a", 0, 0, 0.25], ["Pt", "6b", 0, 0, 0], ["O", "36f", 0.0161, 0.1619, 0.3856]], "relaxed_in": "r²SCAN", "starting_structure": "a guess, made by putting other elements into another crystal's structure, and relaxing or resizing it with learned potentials"}, "values": {"r²SCAN_gap_without_the_coupling_eV": 3.0, "r²SCAN_gap_with_the_coupling_eV": 2.9, "valence_top_at": "near k = (0.04, 0, 0.92)", "conduction_bottom_at": "Γ", "valence_spin_splitting_meV": 0, "valence_spin_splitting_coefficient_α_eV_Å": 0, "conduction_spin_splitting_meV": 0, "conduction_spin_splitting_coefficient_α_eV_Å": 0}, "ground_state": {"method": "r²SCAN", "program": "dft", "energy_above_hull_meV_per_atom": 0, "magnetic_order": "none"}, "notes_on_the_results": {"notes": ["Without the coupling, neither edge is a threefold level that lies clear of the other bands, so no split-off energy is given."]}, "run_times": {"this_property": ["r²SCAN+SOC single point with band energies (22 atoms, 32 k-points, with a search for the band edges over many further k-points): 18 s on 16 vCPUs (AMD EPYC)."]}}